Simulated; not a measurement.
{"formula": "BaCa2La", "space_group": "R3m", "property": "a calculation that gave no result", "of": {"calculation": "a calculation of field gradients", "settings": {"element": "La", "spin_orbit": false}}, "method": {"name": "a calculation of field gradients, for the crystal as relaxed in r²SCAN", "program": "dft"}, "notes": ["The remaining notes are on the crystal's structure and ground state.", "r²SCAN can give a metal moments that are too large, or that the real one lacks, and can choose the wrong order."], "structure": {"cell": {"a": 4.013, "c": 39.864}, "sites": [["Ba", "3a", 0, 0, 0], ["Ca", "3a", 0, 0, 0.246], ["Ca", "3a", 0, 0, 0.4222], ["La", "3a", 0, 0, 0.8334]], "relaxed_in": "r²SCAN", "starting_structure": "a calculated one from the Alexandria database"}, "ground_state": {"method": "r²SCAN", "program": "dft", "energy_above_hull_meV_per_atom": 58, "magnetic_order": "ferromagnetic"}, "notes_on_the_results": {"notes": ["The electrons settled in another state when they were calculated again."]}, "run_times": {"this_calculation": ["r²SCAN single point with electric field gradients, 3 runs (4 atoms, spin-polarised): from 3.0 min to 12 min (both of those: 2,000 k-points) on 16 vCPUs, summing to 23 min."]}}